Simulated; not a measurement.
{"formula": "AlPO4", "space_group": "Cmcm", "property": "Bader charges", "method": {"name": "r²SCAN, with Bader's analysis of the density", "program": "our DFT code", "known_error": "In our tests on over 100 crystals, our DFT code's and VASP's mean charges of an element differed by 0.01 e in the median, and by about 0.3 e at most, in perchlorates, where our DFT code's match a calculation with all the electrons."}, "notes": ["A Bader charge is not an oxidation state: in a salt it's usually smaller, and in an alloy it also counts how the atoms share the space.", "Our own script averages the atoms' charges, and gives any maximum of the density on a bond between two like atoms of a non-metal or metalloid to those atoms.", "The remaining notes are on the crystal's structure and ground state.", "A real form can lie above another if it is made at high pressure or temperature. DFT can also misrank two forms, as r²SCAN puts rutile above anatase, and hcp Co above bcc.", "The gap in r²SCAN is typically 20 to 30% too narrow, by our tests."], "caution": "The crystal's structure or ground state is in some doubt; see the notes after the results.", "structure": {"cell": {"a": 5.109, "b": 7.568, "c": 5.994}, "sites": [["Al", "4a", 0, 0, 0], ["P", "4c", 0, 0.3472, 0.25], ["O", "8f", 0, 0.2364, 0.0414], ["O", "8g", 0.2494, 0.4688, 0.25]], "relaxed_in": "r²SCAN", "starting_structure": "a calculated one from the Materials Project"}, "values": {"mean_charges_e": {"Al": 2.61, "P": 3.91, "O": -1.63}, "mean_basin_volumes_Å3": {"Al": 3.3, "P": 2.7, "O": 13.0}}, "ground_state": {"method": "r²SCAN", "program": "our DFT code", "energy_above_hull_meV_per_atom": 55, "magnetic_order": "none"}, "notes_on_the_results": {"notes": ["The remaining notes are on the crystal's structure and ground state.", "The crystal lies 55 meV per atom above another structure of this formula, a measured one (COD 9010367) in space group P3_121."]}, "run_times": {"this_property": ["Our DFT code, r²SCAN single point with Bader charges (12 atoms, 320 k-points): 21 s on 4 vCPUs (AMD EPYC)."]}}